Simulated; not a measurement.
{"formula": "La2Ir3PtGe4", "space_group": "P-4m2", "property": "orbital make-up of the electronic states", "method": {"name": "r²SCAN, with Löwdin's projections of the states", "program": "our DFT code", "known_error": "In our tests on 61 crystals, our DFT code and VASP agreed within 0.05 eV on a centre and 1 point on a share nine times in ten, but another choice of orbitals often changes a share by 10 to 60% of itself, and typically moves a centre by 0.1 eV, or by 0.3 for an early metal's d and 0.7 for a metal's p."}, "notes": ["Our DFT code projects the states on free atoms' orbitals, made orthogonal by Löwdin's method, and our own script averages over energy, so counts and shares are approximate.", "A shell's centre is the mean energy of the middle 80% of its filled states, over all its element's atoms, and its marks are the means around their 10% and 90% points. Its count includes its share of the bonds, so a formally empty shell has one too.", "Energies are from the Fermi level, and states are counted down to −12 eV, or −17 for La 5d, Ge 4s and Ge 4p. A shell may have gaps between its marks, so its centre is a mean and needn't be a level. Weight in a distant band can pull a mark far out, and the centre too.", "Densities of states are of both spins, and are converged to about 5%, except beside narrow peaks and in dips. Those at the Fermi level are averaged over about 0.1 eV, so beside a steep edge they take in its tail.", "The rest of the states lies in shells that aren't named, such as most elements' outer s, or in no orbital, as between the atoms. Most metals' empty p shells aren't projected on, so their neighbours' counts and shares take in part of that weight.", "The d shell of La is wide enough to take in part of the neighbours' states, so its weight in the filled states and at the Fermi level can be too high.", "The f shell of La is empty in the free atom, so its count is mixed in from other states, and its weight in the filled states and at the Fermi level depends much on the projection.", "These states are calculated without spin–orbit coupling, which would split Ir 5d and Pt 5d."], "structure": {"cell": {"a": 4.29, "c": 10.252}, "sites": [["La", "2g", 0, 0.5, 0.2597], ["Ir", "1a", 0, 0, 0], ["Ir", "2g", 0, 0.5, 0.6258], ["Pt", "1b", 0.5, 0.5, 0], ["Ge", "1c", 0.5, 0.5, 0.5], ["Ge", "1d", 0, 0, 0.5], ["Ge", "2g", 0, 0.5, 0.8648]], "relaxed_in": "r²SCAN", "starting_structure": "a calculated one from the Alexandria database"}, "values": {"filled_shells": {"La 5d": {"electrons_per_atom": 2.2, "centre_eV": -2.9, "lower_mark_eV": -8.4, "upper_mark_eV": -0.3}, "La 4f": {"electrons_per_atom": 0.2, "centre_eV": -2.04, "lower_mark_eV": -5.4, "upper_mark_eV": -0.3}, "Ir 5d": {"electrons_per_atom": 8.1, "centre_eV": -2.97, "lower_mark_eV": -5.3, "upper_mark_eV": -1.2}, "Pt 5d": {"electrons_per_atom": 8.9, "centre_eV": -4.07, "lower_mark_eV": -5.8, "upper_mark_eV": -2.3}, "Ge 4s": {"electrons_per_atom": 1.4, "centre_eV": -9.34, "lower_mark_eV": -10.9, "upper_mark_eV": -3.7}, "Ge 4p": {"electrons_per_atom": 2.8, "centre_eV": -3.92, "lower_mark_eV": -7.1, "upper_mark_eV": -0.7}}, "states_at_the_fermi_level_per_eV_per_atom": 0.48, "mean_states_per_eV_per_atom_in_ranges_from_the_fermi_level": {"−1.5 to 0 eV": 0.53, "−0.3 to 0 eV": 0.54, "0 to 0.3 eV": 0.55, "0 to 1.5 eV": 0.44}, "shares_at_the_fermi_level_percent": {"Ir 5d": 31, "Ge 4p": 26, "La 5d": 23, "Pt 5d": 8, "La 4f": 3, "Ge 4s": 2, "the rest": 6}, "states_at_the_fermi_level_per_eV_per_atom_of_its_element": {"La 5d": 0.56, "La 4f": 0.065, "Ir 5d": 0.48, "Pt 5d": 0.4, "Ge 4s": 0.026, "Ge 4p": 0.31}}, "ground_state": {"method": "r²SCAN", "program": "our DFT code", "energy_above_hull_meV_per_atom": 42, "magnetic_order": "none"}, "notes_on_the_results": {"notes": ["Within 1.5 eV of the Fermi level the density of states, per eV and atom and averaged over about 0.1 eV, is highest (0.68) at −0.30 eV. Within 1.5 eV of the Fermi level it is lowest (0.26) at +1.45 eV."]}, "run_times": {"this_property": ["Our DFT code, r²SCAN single point with density of states (10 atoms, 256 k-points, 1,575-point k-mesh for the density of states): 31 s on 16 vCPUs (AMD EPYC)."]}}